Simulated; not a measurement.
{"series": "the dangling bonds of one stack, in a stack of SiO₂ on Si₃N₄ (model 2)", "what_changes": "its site", "about": "These values are gathered from the members' own records, and the series may have further members that aren't given here. A pair of members is compared in the methods that have both. The methods disagree on it if two put it in opposite orders, each by more than any stated margin, and it's otherwise too close to tell if one is within that margin. Signs are counted likewise. A percentage is null where the mean size is within the margin. Agreement between methods doesn't show that they're right.", "quantities": [{"quantity": "the level +1/0, in eV over the valence edge of amorphous Si₃N₄", "methods_and_checks": ["Plane-wave PAW DFT, with waves that fade out about a cutoff of 510 eV and end at 561, the one k-point (¼, ¼, ¼) and 0.01 eV of Gaussian smearing. The meta-GGA r²SCAN and the screened hybrid HSE06 each relaxed all the atoms, at a fixed lattice. Each cell is a periodic stack of 200 to 350 atoms or so, and a charge's images are corrected for in a model of layered dielectrics. Each charge has the lowest form that a search found near that site with the charge kept at the defect. Where a level lies outside the stack's gap, one of its charges is only metastable, and may lie several eV over a form that gives its carrier to the bands. A layer's band edges are calculated apart, in the same functional on a k-mesh, and lined up by the potential at its inner atoms. They are the bulk material's, and lack a thin layer's confinement, though a monolayer's are those of the lone sheet. A crystal's have r²SCAN's shift from spin–orbit coupling, which nothing else has, and a glass's lie in the tails of its bands. Against 10 measured levels of dangling bonds at Si and SiC under SiO₂, HSE06 was 0.58 eV off on average (28% of the gap). That failed our check, as it did no better between like cases than predicting no change. On Si its +1/0 levels were on average 0.31 eV too low (28%), and its 0/−1 levels 0.13 eV too high (12%). On SiC those of a C adatom over a second-layer C, which may not be the measured centre, were 2.01 eV too high (62%). Against 46 measured levels of main-group defects in bulk crystals, placed in the middle of such stacks' channels, HSE06 gave a value for 43, and was 0.13 eV off on average (7% of the gap). That missed our marks, but beat predicting no change between like cases. Against 24 measured levels of transition metals placed likewise, HSE06 was 0.18 eV off on average (13% of the gap). That passed our check. Against 9 measured levels in insulators, which are less surely assigned, HSE06 gave a value for 7, and was 0.54 eV off on average (8% of the insulator's calculated gap), mostly too low. That missed our marks, but beat predicting no change between like cases. Against 36 measured valence offsets at insulators, HSE06 was 0.73 eV off on average (36% of their size), mostly too low. That missed our marks, but beat predicting no change between like cases. HSE06's isotropic hyperfine couplings were a median of 22% from 9 measured ones. That missed our marks, but beat predicting no change between like cases."], "members": [{"member": "a dangling bond on N, backed by two Si, 1.2 Å into the amorphous Si₃N₄ from interface 2, Si₃N₄ under SiO₂ (at H69)", "HSE06": 0.11, "HISS": 0.48, "TASK": -0.56, "r²SCAN": -0.63}, {"member": "a dangling bond on N, backed by two Si, 5.1 Å into the amorphous Si₃N₄ from interface 1, Si₃N₄ under SiO₂ (at H71)", "HSE06": 0.29, "HISS": 0.63, "TASK": -0.49}, {"member": "a dangling bond on Si, backed by three N, 2.3 Å into the amorphous Si₃N₄ from interface 1, Si₃N₄ under SiO₂ (at H101)", "HSE06": 1.39, "HISS": 1.82, "TASK": 0.89, "r²SCAN": 0.67}, {"member": "a dangling bond on Si, backed by three N, 2.4 Å into the amorphous Si₃N₄ from interface 2, Si₃N₄ under SiO₂ (at H99)", "HSE06": 1.12, "HISS": 1.53, "TASK": 0.61, "r²SCAN": 0.41}, {"member": "a dangling bond on Si, backed by three N, 5.4 Å into the amorphous Si₃N₄ from interface 1, Si₃N₄ under SiO₂ (at H97)", "note": "In HSE06 these two charges are never the lowest together. In HSE06's charge −1 every held start rebonded, so that the defect left the site at which it was made, or spread into the glass. A level to a charge that stayed includes that rearrangement, which needn't be undone when the carrier returns.", "HSE06": 1.8, "HISS": 2.26, "TASK": 1.38, "r²SCAN": 1.04}], "agreement": {"margin": 0.05, "HISS against HSE06": {"on_each_member's_sign": {"agree": 5, "disagree": 0}, "on_each_pair's_order": {"agree": 10, "disagree": 0}, "mean_difference": 0.402, "mean_absolute_difference_as_percent_of_the_mean_size": 42.7, "mean_absolute_difference_in_changes_between_members_as_percent_of_their_mean_size": 6.7}, "TASK against HSE06": {"on_each_member's_sign": {"agree": 3, "disagree": 2}, "on_each_pair's_order": {"agree": 10, "disagree": 0}, "mean_difference": -0.576, "mean_absolute_difference_as_percent_of_the_mean_size": 61.1, "mean_absolute_difference_in_changes_between_members_as_percent_of_their_mean_size": 19.9}, "r²SCAN against HSE06": {"on_each_member's_sign": {"agree": 3, "disagree": 1}, "on_each_pair's_order": {"agree": 6, "disagree": 0}, "mean_difference": -0.733, "mean_absolute_difference_as_percent_of_the_mean_size": 66.3, "mean_absolute_difference_in_changes_between_members_as_percent_of_their_mean_size": 3.2}}}, {"quantity": "the level 0/−1, in eV over the valence edge of amorphous Si₃N₄", "methods_and_checks": ["Plane-wave PAW DFT, with waves that fade out about a cutoff of 510 eV and end at 561, the one k-point (¼, ¼, ¼) and 0.01 eV of Gaussian smearing. The meta-GGA r²SCAN and the screened hybrid HSE06 each relaxed all the atoms, at a fixed lattice. Each cell is a periodic stack of 200 to 350 atoms or so, and a charge's images are corrected for in a model of layered dielectrics. Each charge has the lowest form that a search found near that site with the charge kept at the defect. Where a level lies outside the stack's gap, one of its charges is only metastable, and may lie several eV over a form that gives its carrier to the bands. A layer's band edges are calculated apart, in the same functional on a k-mesh, and lined up by the potential at its inner atoms. They are the bulk material's, and lack a thin layer's confinement, though a monolayer's are those of the lone sheet. A crystal's have r²SCAN's shift from spin–orbit coupling, which nothing else has, and a glass's lie in the tails of its bands. Against 10 measured levels of dangling bonds at Si and SiC under SiO₂, HSE06 was 0.58 eV off on average (28% of the gap). That failed our check, as it did no better between like cases than predicting no change. On Si its +1/0 levels were on average 0.31 eV too low (28%), and its 0/−1 levels 0.13 eV too high (12%). On SiC those of a C adatom over a second-layer C, which may not be the measured centre, were 2.01 eV too high (62%). Against 46 measured levels of main-group defects in bulk crystals, placed in the middle of such stacks' channels, HSE06 gave a value for 43, and was 0.13 eV off on average (7% of the gap). That missed our marks, but beat predicting no change between like cases. Against 24 measured levels of transition metals placed likewise, HSE06 was 0.18 eV off on average (13% of the gap). That passed our check. Against 9 measured levels in insulators, which are less surely assigned, HSE06 gave a value for 7, and was 0.54 eV off on average (8% of the insulator's calculated gap), mostly too low. That missed our marks, but beat predicting no change between like cases. Against 36 measured valence offsets at insulators, HSE06 was 0.73 eV off on average (36% of their size), mostly too low. That missed our marks, but beat predicting no change between like cases. HSE06's isotropic hyperfine couplings were a median of 22% from 9 measured ones. That missed our marks, but beat predicting no change between like cases."], "members": [{"member": "a dangling bond on N, backed by two Si, 1.2 Å into the amorphous Si₃N₄ from interface 2, Si₃N₄ under SiO₂ (at H69)", "HSE06": 1.56, "HISS": 2.13, "TASK": 1.19, "r²SCAN": 1.01}, {"member": "a dangling bond on N, backed by two Si, 5.1 Å into the amorphous Si₃N₄ from interface 1, Si₃N₄ under SiO₂ (at H71)", "HSE06": 1.09, "HISS": 1.64, "TASK": 0.46, "r²SCAN": 0.52}, {"member": "a dangling bond on Si, backed by three N, 2.3 Å into the amorphous Si₃N₄ from interface 1, Si₃N₄ under SiO₂ (at H101)", "HSE06": 2.69, "HISS": 3.33, "TASK": 2.51, "r²SCAN": 2.12}, {"member": "a dangling bond on Si, backed by three N, 2.4 Å into the amorphous Si₃N₄ from interface 2, Si₃N₄ under SiO₂ (at H99)", "HSE06": 2.55, "HISS": 3.18, "TASK": 2.31, "r²SCAN": 1.97}, {"member": "a dangling bond on Si, backed by three N, 5.4 Å into the amorphous Si₃N₄ from interface 1, Si₃N₄ under SiO₂ (at H97)", "note": "In HSE06 these two charges are never the lowest together. In HSE06's charge −1 every held start rebonded, so that the defect left the site at which it was made, or spread into the glass. A level to a charge that stayed includes that rearrangement, which needn't be undone when the carrier returns.", "HSE06": 1.3, "HISS": 1.83, "TASK": 0.77, "r²SCAN": 0.68}], "agreement": {"margin": 0.05, "HISS against HSE06": {"on_each_member's_sign": {"agree": 5, "disagree": 0}, "on_each_pair's_order": {"agree": 10, "disagree": 0}, "mean_difference": 0.584, "mean_absolute_difference_as_percent_of_the_mean_size": 31.8, "mean_absolute_difference_in_changes_between_members_as_percent_of_their_mean_size": 6.7}, "TASK against HSE06": {"on_each_member's_sign": {"agree": 5, "disagree": 0}, "on_each_pair's_order": {"agree": 10, "disagree": 0}, "mean_difference": -0.39, "mean_absolute_difference_as_percent_of_the_mean_size": 21.2, "mean_absolute_difference_in_changes_between_members_as_percent_of_their_mean_size": 26.7}, "r²SCAN against HSE06": {"on_each_member's_sign": {"agree": 5, "disagree": 0}, "on_each_pair's_order": {"agree": 10, "disagree": 0}, "mean_difference": -0.578, "mean_absolute_difference_as_percent_of_the_mean_size": 31.4, "mean_absolute_difference_in_changes_between_members_as_percent_of_their_mean_size": 3.4}}}, {"quantity": "the formation energy of charge +1, in eV, from the site with its H, with atoms exchanged with their elements and the Fermi level at the valence edge of amorphous Si₃N₄", "methods_and_checks": ["Plane-wave PAW DFT, with waves that fade out about a cutoff of 510 eV and end at 561, the one k-point (¼, ¼, ¼) and 0.01 eV of Gaussian smearing. The meta-GGA r²SCAN and the screened hybrid HSE06 each relaxed all the atoms, at a fixed lattice. Each cell is a periodic stack of 200 to 350 atoms or so, and a charge's images are corrected for in a model of layered dielectrics. Each charge has the lowest form that a search found near that site with the charge kept at the defect. Where a level lies outside the stack's gap, one of its charges is only metastable, and may lie several eV over a form that gives its carrier to the bands. A layer's band edges are calculated apart, in the same functional on a k-mesh, and lined up by the potential at its inner atoms. They are the bulk material's, and lack a thin layer's confinement, though a monolayer's are those of the lone sheet. A crystal's have r²SCAN's shift from spin–orbit coupling, which nothing else has, and a glass's lie in the tails of its bands. Against 10 measured levels of dangling bonds at Si and SiC under SiO₂, HSE06 was 0.58 eV off on average (28% of the gap). That failed our check, as it did no better between like cases than predicting no change. On Si its +1/0 levels were on average 0.31 eV too low (28%), and its 0/−1 levels 0.13 eV too high (12%). On SiC those of a C adatom over a second-layer C, which may not be the measured centre, were 2.01 eV too high (62%). Against 46 measured levels of main-group defects in bulk crystals, placed in the middle of such stacks' channels, HSE06 gave a value for 43, and was 0.13 eV off on average (7% of the gap). That missed our marks, but beat predicting no change between like cases. Against 24 measured levels of transition metals placed likewise, HSE06 was 0.18 eV off on average (13% of the gap). That passed our check. Against 9 measured levels in insulators, which are less surely assigned, HSE06 gave a value for 7, and was 0.54 eV off on average (8% of the insulator's calculated gap), mostly too low. That missed our marks, but beat predicting no change between like cases. Against 36 measured valence offsets at insulators, HSE06 was 0.73 eV off on average (36% of their size), mostly too low. That missed our marks, but beat predicting no change between like cases. HSE06's isotropic hyperfine couplings were a median of 22% from 9 measured ones. That missed our marks, but beat predicting no change between like cases."], "members": [{"member": "a dangling bond on N, backed by two Si, 1.2 Å into the amorphous Si₃N₄ from interface 2, Si₃N₄ under SiO₂ (at H69)", "HSE06": 2.67, "HISS": 2.45, "r²SCAN": 3.24}, {"member": "a dangling bond on N, backed by two Si, 5.1 Å into the amorphous Si₃N₄ from interface 1, Si₃N₄ under SiO₂ (at H71)", "HSE06": 2.35, "HISS": 2.11}, {"member": "a dangling bond on Si, backed by three N, 2.3 Å into the amorphous Si₃N₄ from interface 1, Si₃N₄ under SiO₂ (at H101)", "HSE06": 0.39, "HISS": 0.05, "r²SCAN": 1.05}, {"member": "a dangling bond on Si, backed by three N, 2.4 Å into the amorphous Si₃N₄ from interface 2, Si₃N₄ under SiO₂ (at H99)", "HSE06": 0.69, "HISS": 0.35, "r²SCAN": 1.34}, {"member": "a dangling bond on Si, backed by three N, 5.4 Å into the amorphous Si₃N₄ from interface 1, Si₃N₄ under SiO₂ (at H97)", "note": "In HSE06's charge −1 every held start rebonded, so that the defect left the site at which it was made, or spread into the glass. A level to a charge that stayed includes that rearrangement, which needn't be undone when the carrier returns.", "HSE06": -0.41, "HISS": -0.76, "r²SCAN": 0.29}], "agreement": {"margin": 0.05, "all methods": {"on_each_member's_sign": {"agree": 3, "disagree": 1, "too_close_to_tell": 1}, "on_each_pair's_order": {"agree": 10, "disagree": 0}}, "HISS against HSE06": {"on_each_member's_sign": {"agree": 4, "disagree": 0, "too_close_to_tell": 1}, "on_each_pair's_order": {"agree": 10, "disagree": 0}, "mean_difference": -0.298, "mean_absolute_difference_as_percent_of_the_mean_size": 22.9, "mean_absolute_difference_in_changes_between_members_as_percent_of_their_mean_size": 4.4}, "r²SCAN against HSE06": {"on_each_member's_sign": {"agree": 3, "disagree": 1}, "on_each_pair's_order": {"agree": 6, "disagree": 0}, "mean_difference": 0.645, "mean_absolute_difference_as_percent_of_the_mean_size": 62.0, "mean_absolute_difference_in_changes_between_members_as_percent_of_their_mean_size": 4.2}}}, {"quantity": "the formation energy of charge 0, in eV, from the site with its H, with atoms exchanged with their elements", "methods_and_checks": ["Plane-wave PAW DFT, with waves that fade out about a cutoff of 510 eV and end at 561, the one k-point (¼, ¼, ¼) and 0.01 eV of Gaussian smearing. The meta-GGA r²SCAN and the screened hybrid HSE06 each relaxed all the atoms, at a fixed lattice. Each cell is a periodic stack of 200 to 350 atoms or so, and a charge's images are corrected for in a model of layered dielectrics. Each charge has the lowest form that a search found near that site with the charge kept at the defect. Where a level lies outside the stack's gap, one of its charges is only metastable, and may lie several eV over a form that gives its carrier to the bands. A layer's band edges are calculated apart, in the same functional on a k-mesh, and lined up by the potential at its inner atoms. They are the bulk material's, and lack a thin layer's confinement, though a monolayer's are those of the lone sheet. A crystal's have r²SCAN's shift from spin–orbit coupling, which nothing else has, and a glass's lie in the tails of its bands. Against 10 measured levels of dangling bonds at Si and SiC under SiO₂, HSE06 was 0.58 eV off on average (28% of the gap). That failed our check, as it did no better between like cases than predicting no change. On Si its +1/0 levels were on average 0.31 eV too low (28%), and its 0/−1 levels 0.13 eV too high (12%). On SiC those of a C adatom over a second-layer C, which may not be the measured centre, were 2.01 eV too high (62%). Against 46 measured levels of main-group defects in bulk crystals, placed in the middle of such stacks' channels, HSE06 gave a value for 43, and was 0.13 eV off on average (7% of the gap). That missed our marks, but beat predicting no change between like cases. Against 24 measured levels of transition metals placed likewise, HSE06 was 0.18 eV off on average (13% of the gap). That passed our check. Against 9 measured levels in insulators, which are less surely assigned, HSE06 gave a value for 7, and was 0.54 eV off on average (8% of the insulator's calculated gap), mostly too low. That missed our marks, but beat predicting no change between like cases. Against 36 measured valence offsets at insulators, HSE06 was 0.73 eV off on average (36% of their size), mostly too low. That missed our marks, but beat predicting no change between like cases. HSE06's isotropic hyperfine couplings were a median of 22% from 9 measured ones. That missed our marks, but beat predicting no change between like cases."], "members": [{"member": "a dangling bond on N, backed by two Si, 1.2 Å into the amorphous Si₃N₄ from interface 2, Si₃N₄ under SiO₂ (at H69)", "HSE06": 2.78, "HISS": 2.92, "r²SCAN": 2.61}, {"member": "a dangling bond on N, backed by two Si, 5.1 Å into the amorphous Si₃N₄ from interface 1, Si₃N₄ under SiO₂ (at H71)", "HSE06": 2.64, "HISS": 2.74, "r²SCAN": 2.51}, {"member": "a dangling bond on Si, backed by three N, 2.3 Å into the amorphous Si₃N₄ from interface 1, Si₃N₄ under SiO₂ (at H101)", "HSE06": 1.78, "HISS": 1.87, "r²SCAN": 1.72}, {"member": "a dangling bond on Si, backed by three N, 2.4 Å into the amorphous Si₃N₄ from interface 2, Si₃N₄ under SiO₂ (at H99)", "HSE06": 1.81, "HISS": 1.88, "r²SCAN": 1.75}, {"member": "a dangling bond on Si, backed by three N, 5.4 Å into the amorphous Si₃N₄ from interface 1, Si₃N₄ under SiO₂ (at H97)", "note": "In HSE06's charge −1 every held start rebonded, so that the defect left the site at which it was made, or spread into the glass. A level to a charge that stayed includes that rearrangement, which needn't be undone when the carrier returns.", "HSE06": 1.4, "HISS": 1.5, "r²SCAN": 1.32}], "agreement": {"margin": 0.05, "all methods": {"on_each_member's_sign": {"agree": 5, "disagree": 0}, "on_each_pair's_order": {"agree": 9, "disagree": 0, "too_close_to_tell": 1}}, "HISS against HSE06": {"on_each_member's_sign": {"agree": 5, "disagree": 0}, "on_each_pair's_order": {"agree": 9, "disagree": 0, "too_close_to_tell": 1}, "mean_difference": 0.1, "mean_absolute_difference_as_percent_of_the_mean_size": 4.8, "mean_absolute_difference_in_changes_between_members_as_percent_of_their_mean_size": 4.1}, "r²SCAN against HSE06": {"on_each_member's_sign": {"agree": 5, "disagree": 0}, "on_each_pair's_order": {"agree": 9, "disagree": 0, "too_close_to_tell": 1}, "mean_difference": -0.1, "mean_absolute_difference_as_percent_of_the_mean_size": 4.8, "mean_absolute_difference_in_changes_between_members_as_percent_of_their_mean_size": 8.0}}}, {"quantity": "the formation energy of charge −1, in eV, from the site with its H, with atoms exchanged with their elements and the Fermi level at the valence edge of amorphous Si₃N₄", "methods_and_checks": ["Plane-wave PAW DFT, with waves that fade out about a cutoff of 510 eV and end at 561, the one k-point (¼, ¼, ¼) and 0.01 eV of Gaussian smearing. The meta-GGA r²SCAN and the screened hybrid HSE06 each relaxed all the atoms, at a fixed lattice. Each cell is a periodic stack of 200 to 350 atoms or so, and a charge's images are corrected for in a model of layered dielectrics. Each charge has the lowest form that a search found near that site with the charge kept at the defect. Where a level lies outside the stack's gap, one of its charges is only metastable, and may lie several eV over a form that gives its carrier to the bands. A layer's band edges are calculated apart, in the same functional on a k-mesh, and lined up by the potential at its inner atoms. They are the bulk material's, and lack a thin layer's confinement, though a monolayer's are those of the lone sheet. A crystal's have r²SCAN's shift from spin–orbit coupling, which nothing else has, and a glass's lie in the tails of its bands. Against 10 measured levels of dangling bonds at Si and SiC under SiO₂, HSE06 was 0.58 eV off on average (28% of the gap). That failed our check, as it did no better between like cases than predicting no change. On Si its +1/0 levels were on average 0.31 eV too low (28%), and its 0/−1 levels 0.13 eV too high (12%). On SiC those of a C adatom over a second-layer C, which may not be the measured centre, were 2.01 eV too high (62%). Against 46 measured levels of main-group defects in bulk crystals, placed in the middle of such stacks' channels, HSE06 gave a value for 43, and was 0.13 eV off on average (7% of the gap). That missed our marks, but beat predicting no change between like cases. Against 24 measured levels of transition metals placed likewise, HSE06 was 0.18 eV off on average (13% of the gap). That passed our check. Against 9 measured levels in insulators, which are less surely assigned, HSE06 gave a value for 7, and was 0.54 eV off on average (8% of the insulator's calculated gap), mostly too low. That missed our marks, but beat predicting no change between like cases. Against 36 measured valence offsets at insulators, HSE06 was 0.73 eV off on average (36% of their size), mostly too low. That missed our marks, but beat predicting no change between like cases. HSE06's isotropic hyperfine couplings were a median of 22% from 9 measured ones. That missed our marks, but beat predicting no change between like cases."], "members": [{"member": "a dangling bond on N, backed by two Si, 1.2 Å into the amorphous Si₃N₄ from interface 2, Si₃N₄ under SiO₂ (at H69)", "HSE06": 4.33, "HISS": 5.05, "r²SCAN": 3.63}, {"member": "a dangling bond on N, backed by two Si, 5.1 Å into the amorphous Si₃N₄ from interface 1, Si₃N₄ under SiO₂ (at H71)", "HSE06": 3.73, "HISS": 4.38, "r²SCAN": 3.03}, {"member": "a dangling bond on Si, backed by three N, 2.3 Å into the amorphous Si₃N₄ from interface 1, Si₃N₄ under SiO₂ (at H101)", "HSE06": 4.47, "HISS": 5.2, "r²SCAN": 3.84}, {"member": "a dangling bond on Si, backed by three N, 2.4 Å into the amorphous Si₃N₄ from interface 2, Si₃N₄ under SiO₂ (at H99)", "HSE06": 4.36, "HISS": 5.05, "r²SCAN": 3.72}, {"member": "a dangling bond on Si, backed by three N, 5.4 Å into the amorphous Si₃N₄ from interface 1, Si₃N₄ under SiO₂ (at H97)", "note": "In HSE06's charge −1 every held start rebonded, so that the defect left the site at which it was made, or spread into the glass. A level to a charge that stayed includes that rearrangement, which needn't be undone when the carrier returns.", "HSE06": 2.7, "HISS": 3.33, "r²SCAN": 2.01}], "agreement": {"margin": 0.05, "all methods": {"on_each_member's_sign": {"agree": 5, "disagree": 0}, "on_each_pair's_order": {"agree": 9, "disagree": 0, "too_close_to_tell": 1}}, "HISS against HSE06": {"on_each_member's_sign": {"agree": 5, "disagree": 0}, "on_each_pair's_order": {"agree": 9, "disagree": 0, "too_close_to_tell": 1}, "mean_difference": 0.684, "mean_absolute_difference_as_percent_of_the_mean_size": 17.5, "mean_absolute_difference_in_changes_between_members_as_percent_of_their_mean_size": 6.5}, "r²SCAN against HSE06": {"on_each_member's_sign": {"agree": 5, "disagree": 0}, "on_each_pair's_order": {"agree": 9, "disagree": 0, "too_close_to_tell": 1}, "mean_difference": -0.672, "mean_absolute_difference_as_percent_of_the_mean_size": 17.2, "mean_absolute_difference_in_changes_between_members_as_percent_of_their_mean_size": 4.8}}}]}